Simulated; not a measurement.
{"formula": "Ba5GaI5", "space_group": "C2/m", "property": "Bader charges", "method": {"name": "r²SCAN+rVV10, with Bader's analysis of the density", "program": "our DFT code", "known_error": "In our tests on over 100 crystals, our DFT code's and VASP's mean charges of an element differed by 0.01 e in the median, and by about 0.3 e at most, in perchlorates, where our DFT code's match a calculation with all the electrons."}, "notes": ["A Bader charge is not an oxidation state: in a salt it's usually smaller, and in an alloy it also counts how the atoms share the space.", "Our own script averages the atoms' charges, and gives any maximum of the density on a bond between two like atoms of a non-metal or metalloid to those atoms.", "Electrons between the atoms, as in an electride, count as an atom's unless the density has a maximum there.", "The values leave out spin–orbit coupling."], "values": {"mean_charges_e": {"Ba": 1.28, "Ga": -2.21, "I": -0.84}, "mean_basin_volumes_Å3": {"Ba": 32.0, "Ga": 58.4, "I": 57.2}}, "structure": {"cell": {"a": 15.846, "b": 6.944, "c": 9.948, "beta": 109.11}, "sites": [["Ba", "2a", 0, 0, 0], ["Ba", "4i", 0.3481, 0, 0.6889], ["Ba", "4i", 0.3482, 0, 0.1545], ["Ga", "2b", 0, 0.5, 0], ["I", "2d", 0, 0.5, 0.5], ["I", "4i", 0.1664, 0, 0.8238], ["I", "4i", 0.1834, 0, 0.338]], "relaxed_in": "r²SCAN+rVV10", "starting_structure": "a calculated one from the Alexandria database"}, "ground_state": {"method": "r²SCAN+rVV10", "program": "our DFT code", "energy_above_hull_meV_per_atom": 29, "magnetic_order": "none"}, "notes_on_the_results": {"notes": ["The basins leave out 2% of the cell, where the density is under 0.001 electrons per bohr³."]}, "run_times": {"this_property": ["Our DFT code, r²SCAN+rVV10 single point with Bader charges (11 atoms, 200 k-points): 25 s on 16 vCPUs (AMD EPYC)."]}}